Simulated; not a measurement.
{"formula": "AgFeBr4", "space_group": "P-42c", "property": "relaxed structure and formation energy", "method": {"name": "r²SCAN+U+rVV10 (U = 2.5 eV on Fe)", "program": "dft", "known_error": "On oxides and halides with a U in our tests, it missed measured formation enthalpies by 0.03 eV per atom and volumes by 2% on average. Its competing phases and elements may have used any of our builds. Put on one zero, their energies agreed within 0.13 meV per atom in nine of ten, but about one magnetic run in fifty ended in another state."}, "notes": ["A learned potential took the relaxation's first steps, and DFT finished it. No distortion of lower symmetry was looked for, except any that an order of spins or orbitals brings, so the crystal may be unstable against one.", "The hull is built from a list of measured and predicted phases of these elements, in the same method. Most of those were relaxed by a learned potential and then loosely by DFT, which in a few left the potential's cell as it was.", "The energies of the metals with a U, and of O₂, F₂ and Cl₂, each have a shift that is fitted to measured formation enthalpies.", "The formation energy is relative to fcc Ag, Fe's fitted energy and solid Br₂.", "In our tests on five chlorides and bromides, the gap in r²SCAN with a U was up to 1.5 eV too narrow.", "r²SCAN+U+rVV10 can choose the wrong magnetic order, or give one to a crystal that really has none."], "structure": {"cell": {"a": 5.794, "c": 11.199}, "sites": [["Ag", "2e", 0, 0, 0], ["Fe", "2b", 0.5, 0, 0.25], ["Br", "8n", 0.2568, 0.2769, 0.6334]], "relaxed_in": "r²SCAN+U+rVV10 (U = 2.5 eV on Fe)", "before_relaxation": {"source": "a calculated one from the Alexandria database", "space_group": "P-42c", "cell": {"a": 6.211, "c": 11.121}, "sites": [["Ag", "2e", 0, 0, 0], ["Fe", "2b", 0.5, 0, 0.25], ["Br", "8n", 0.231, 0.2841, 0.6311]]}}, "values": {"formation_energy_eV_per_atom": -0.548, "energy_above_hull_meV_per_atom": 40, "band_gap_eV": 1.76, "gap_is_direct": false, "least_direct_gap_eV": 1.79, "density_g_per_cm3": 4.27, "volume_Å3_per_atom": 31.32, "magnetic_order": "antiferromagnetic", "kind_of_order_is_decided_in_this_method": true, "net_moment_μB_per_formula_unit": 0.0, "dimensions_of_bonding": 3, "is_polar": false, "nearest_neighbours_Å": {"Fe–Br": 2.36, "Ag–Br": 2.65}, "neighbours": {"Ag": "4 Br at 2.65 Å [AgBr₄ tetrahedron]", "Fe": "4 Br at 2.36 Å [FeBr₄ tetrahedron, angles 102 to 114°]", "Br": "1 Fe at 2.36 Å and 1 Ag at 2.65 Å (Fe–Br–Ag 107°)"}, "lowest_mixture_of_other_formulas": [{"formula": "FeBr3", "space_group": "R-3", "share_of_atoms": 0.533, "formation_energy_eV_per_atom": -0.658, "structure_is_from": "the Materials Project"}, {"formula": "Ag5Br6", "space_group": "C2/m", "share_of_atoms": 0.367, "formation_energy_eV_per_atom": -0.418, "structure_is_from": "Alexandria"}, {"formula": "FeBr2", "space_group": "P-3m1", "share_of_atoms": 0.1, "formation_energy_eV_per_atom": -0.838, "structure_is_from": "the Materials Project"}], "energy_above_that_mixture_meV_per_atom": 40}, "notes_on_the_results": {"notes": ["Through its 4 Br, Ag shares corners with 4 Fe. Through its 4 Br, Fe shares corners with 4 Ag.", "Another structure of this formula, one from the Materials Project in space group P2_1/c, lies 15 meV per atom below the crystal. That structure has a formation energy of −0.563 eV per atom and 29.2 Å³ per atom, and is listed with 24 atoms in its primitive cell. On its own mesh of k-points, that structure's gap is 1.4 eV in r²SCAN+U+rVV10 (a full calculation may find another magnetic order, and a gap that differs by about 1 eV).", "Occupations of the d shells' natural orbitals, out of 1 for each spin, with U = 2.5 eV on Fe: Fe, majority 1.00 × 5 and minority 0.28 × 2, 0.23, 0.13 × 2.", "The band gap is indirect, from M to R. The least direct gap lies at M."]}, "run_times": {"relaxation_and_ground_state": ["The learned potential PET-OMat, first guess at the structure, which DFT may not use (12 atoms): 10 s on 4 vCPUs (AMD EPYC).", "r²SCAN+U+rVV10 single point, 7 runs (spin-polarised): from 15 s (12 atoms, 36 k-points) to 66 s (12 atoms, 100 k-points) on 4 vCPUs, summing to 4.0 min.", "r²SCAN+U+rVV10 single point, 4 runs (spin-polarised): from 11 s (24 atoms, 18 k-points, light settings) to 16 s (48 atoms, 4 k-points, light settings) on 16 vCPUs, summing to 52 s.", "r²SCAN+U+rVV10 relaxation, 2 runs (12 atoms, spin-polarised): 12 s (36 k-points, 7 steps) and 16 s (32 k-points, 2 steps) on 16 vCPUs.", "r²SCAN+U+rVV10 single point (12 atoms, 16 k-points, light settings): 42 s on 4 vCPUs (Intel Xeon).", "r²SCAN+U+rVV10 single point with band energies, 3 runs (12 atoms, 100 k-points, spin-polarised): from 16 s (bands at 36 k-points) to 29 s (bands at 10 k-points) on 16 vCPUs, summing to 69 s.", "Together these used 59 vCPU-minutes."]}}